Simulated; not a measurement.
{"formula": "Ba2InIrO6", "space_group": "C2/m", "property": "electronic permittivity and Born charges", "method": {"name": "HSE06 perturbation theory, with the ions held, on the structure from r²SCAN, in its magnetic order", "program": "dft", "known_error": "In our tests of HSE06 on 15 magnetic insulators, beside four in which it gave no value or didn't finish, the electronic permittivity was typically 6% from the measured one, and no crystal's mean error was much over 10%, except in two compounds of Eu, whose values were 20 and 51% too high, but no tested crystal had a moment on a 4d or 5d metal."}, "notes": ["The indices and the reflectance, at normal incidence, hold well below the gap and above the vibrations, and the polarisability is by Clausius and Mossotti's relation. A single permittivity is a mean over directions, and the single index and the reflectance follow from the mean electronic permittivity. The principal indices are listed lowest first, and the birefringence is their spread.", "Tensors have x along a and y in the plane of a and b, and a Born tensor is that of the atom at its site's listed position, with a row for each direction of the field. An element's sites are numbered in the structure's order.", "The remaining notes are on the crystal's structure and ground state.", "A real form can lie above another if it is made at high pressure or temperature. DFT can also misrank two forms, as r²SCAN puts rutile above anatase, and hcp Co above bcc.", "With spin–orbit coupling a gap in r²SCAN is usually too narrow, so it needn't be nearer the real one than the gap without.", "The magnetic orders were compared without spin–orbit coupling, which is strong on Ir, and can change which is lowest.", "r²SCAN can choose the wrong magnetic order, or give one to a crystal that really has none."], "caution": "Some of these results are doubtful; see the notes after them.", "values": {"electronic_permittivity": 5.25, "refractive_index": 2.29, "principal_refractive_indices": [2.247, 2.259, 2.368], "birefringence": 0.122, "reflectance_below_the_gap": 0.154, "electronic_polarisability_Å3_per_formula_unit": 20.2, "electronic_permittivity_tensor": [[5.06, 0, 0.08], [0, 5.11, 0], [0.08, 0, 5.6]], "born_charges_e": [{"site": "Ba1", "mean": 2.78, "tensor": [[2.79, 0, 0.23], [0, 2.84, 0], [0.25, 0, 2.69]]}, {"site": "Ba2", "mean": 2.66, "tensor": [[2.75, 0, 0.06], [0, 2.69, 0], [-0.03, 0, 2.54]]}, {"site": "Ba3", "mean": 3.0, "tensor": [[2.98, 0, -0.04], [0, 3.03, 0], [0.06, 0, 2.98]]}, {"site": "In1", "mean": 4.99, "tensor": [[5.07, 0, -0.08], [0, 5.28, 0], [0.15, 0, 4.63]]}, {"site": "In2", "mean": 3.93, "tensor": [[3.44, 0, 0.26], [0, 3.48, 0], [-0.16, 0, 4.86]]}, {"site": "Ir1", "mean": 5.83, "tensor": [[5.6, 0, -0.12], [0, 6.22, 0], [0.91, 0, 5.69]]}, {"site": "Ir2", "mean": 5.12, "tensor": [[5.02, 0, -0.08], [0, 5.41, 0], [-0.16, 0, 4.94]]}, {"site": "O1", "mean": -2.58, "tensor": [[-2.99, 0, 1.4], [0, -1.64, 0], [1.47, 0, -3.11]]}, {"site": "O2", "mean": -2.68, "tensor": [[-3.55, 0, -1.52], [0, -2.07, 0], [-1.34, 0, -2.43]]}, {"site": "O3", "mean": -2.23, "tensor": [[-2.26, 0, -0.89], [0, -1.78, 0], [-0.67, 0, -2.65]]}, {"site": "O4", "mean": -2.76, "tensor": [[-2.47, -0.79, 0.76], [-0.92, -3.5, 1.39], [0.63, 0.97, -2.31]]}, {"site": "O5", "mean": -2.71, "tensor": [[-2.4, -1.01, -0.85], [-1.14, -3.22, -1.03], [-1.0, -1.1, -2.52]]}, {"site": "O6", "mean": -2.23, "tensor": [[-1.9, 0.27, 0.43], [0.23, -2.14, -0.51], [0.39, -0.5, -2.66]]}]}, "structure": {"cell": {"a": 10.168, "b": 5.855, "c": 14.577, "beta": 90.35}, "sites": [["Ba", "4i", 0.0037, 0, 0.758], ["Ba", "4i", 0.3327, 0, 0.9085], ["Ba", "4i", 0.3412, 0, 0.5999], ["In", "2a", 0, 0, 0], ["In", "4i", 0.325, 0, 0.3513], ["Ir", "2c", 0, 0, 0.5], ["Ir", "4i", 0.3354, 0, 0.1587], ["O", "4i", 0.1304, 0, 0.3994], ["O", "4i", 0.1779, 0, 0.0791], ["O", "4i", 0.4843, 0, 0.2492], ["O", "8j", 0.0796, 0.2578, 0.9131], ["O", "8j", 0.1021, 0.2384, 0.5626], ["O", "8j", 0.2435, 0.2682, 0.7597]], "relaxed_in": "r²SCAN", "starting_structure": "a measured one from the Crystallography Open Database"}, "ground_state": {"method": "r²SCAN", "program": "dft", "energy_above_hull_meV_per_atom": 16, "magnetic_order": "ferromagnetic"}, "notes_on_the_results": {"notes": ["Where the gap without exact exchange is narrow or closed, as it is here, HSE06's electronic permittivity can be far off.", "Spin–orbit coupling closes the gap in r²SCAN, so these values, which leave it out, may be far off.", "The structure's stability wasn't tested in HSE06. In PBEsol+U a vibration at Γ is imaginary, at 89i cm⁻¹.", "The remaining notes are on the crystal's structure and ground state.", "The crystal's relaxation began in space group P-3m1 with 30 atoms in the primitive cell, and didn't keep that symmetry.", "The crystal lies 16 meV per atom above another structure of this formula, one from Alexandria in space group Fm-3m.", "Without a U, the gap in r²SCAN of a compound with moments on an open d shell can be several times too narrow.", "By the formula's charges, its Ir has four 5d electrons, and in an octahedron spin–orbit coupling usually leaves such an ion with no moment (J = 0). So the real crystal may well have no moments on Ir, and no order of them. In our tests K₂OsBr₆ and Ba₂YIrO₆ kept their moments even with the coupling, though both are really non-magnetic (Warzanowski et al., doi:10.1103/PhysRevB.108.125120, 2023; and Hammerath et al., arXiv:1707.06027, 2017)."]}, "run_times": {"this_property": ["HSE06 single point (30 atoms, 24 k-points, spin-polarised): 98 s on 16 vCPUs (AMD EPYC).", "HSE06 DFPT permittivity and Born charges with their ground state (30 atoms, 24 k-points, further k-points of its own for the field's response, spin-polarised): 17 min on 32 vCPUs (AMD EPYC).", "Together these used 9.5 vCPU-hours."]}}